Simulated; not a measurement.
{"step": "AlH2I* → AlH2* + I*", "face": "IrAl(110)", "about": "Part of a network of reactions for the thermal atomic layer deposition of IrAl on itself. The slab was cut from the crystal at rev-vdW-DF2's lattice (a = 3.006 Å), and is 6.5 Å thick, with its lowest 50% of atoms held and Al and Ir outermost. In rev-vdW-DF2 it had the lowest surface energy, by only 1 to 3%, of 8 endings of 5 low-index faces that aren't polar, each in its smallest cell, at chemical potentials midway between those of the film's equilibria with its two neighbouring solids. In rev-vdW-DF2's tests of this slab with Cl, CO and an adatom, a finer k-mesh than the energies' moved an energy of adsorption by up to 0.04 eV (2.2%), a wider cell (where the site was the same) by 0.02 eV (1.0%), and more held layers by 0.08 eV (4.1%), where the percentages are of those energies' mean size.", "method": "Plane-wave PAW DFT in our DFT code. rev-vdW-DF2 made the structures and vibrations, from starts that learned potentials proposed, and r²SCAN+rVV10, optB88-vdW and RPBE are single points on those structures. optB88-vdW is close kin to rev-vdW-DF2, so their agreement shows little, and RPBE has no dispersion, so it binds large fragments too weakly. A star marks what is adsorbed. Each fragment is alone in its cell on a clean face, where a film that grows is crowded and rough. Energies are electronic, with no zero-point energy unless they say so. The slab is Al32Ir32, with its lowest 32 atoms held, in a cell of 1.02 nm² by 25 Å, with a dipole correction. Its k-mesh is 2×2 shifted for structures and 3×3 for energies, which are extrapolated from a Gaussian smearing of 0.2 eV. Each energy had a search for lower electronic states. rev-vdW-DF2's also tested for a magnet, and the other methods have spin only where it found one. Wavenumbers are with the slab held still, so by the reduced mass the stretch of a bond to one of its atoms is too low, by up to about half where that atom is much the lighter. Reactants and products are each at their lowest found, and apart, from runs that aren't among those timed here. Free molecules and solids were relaxed in rev-vdW-DF2 too, in cells and meshes of their own, and each method has one cutoff for them and the slab. Atoms count as bonded within 1.22 times the sum of their covalent radii plus 0.1 Å, and hollows of different stacking aren't told apart.", "search": "The learned potential PET-MAD began 18 scans and 40 guesses with the bonds half made, and refined the lowest, which it also tried at 24 other places. Another learned potential climbed from 32 copies of the lowest tops. A second search began from a low pose of AlH2I* that DFT had relaxed, and DFT also tried pulling that apart. DFT tried 2 of the lowest paths, and a lower one may exist. Moves between sites and conformers are taken to be faster than the step. One calculator jumped between all these structures, which is the likely cause of any warning on its trajectory's energy.", "known_errors": ["Against 15 barriers of small molecules on Ru, Rh, Ir and NiAl, derived from measurements (three are those of functionals that match molecular beams, one of them RPBE), the mean absolute error was 0.41 eV (46% of the mean size) in rev-vdW-DF2, 0.50 (55%) in r²SCAN+rVV10, 0.35 (39%) in optB88-vdW and 0.16 (18%) in RPBE. On average rev-vdW-DF2 put the 7 from the gas 0.56 eV (77%) too low, the 5 splittings on the surface 0.29 eV (31%) too low and the 3 recombinations 0.28 eV (22%) too high. In rev-vdW-DF2, 29 differences between them of over 0.2 eV (0.87 on average) were 58% off, and 86% had the right sign. So rev-vdW-DF2 missed our pass mark (0.2 eV and 25%, with differences under 50% off and 85% right in sign). RPBE met it. Trends between faces are barely tested. No measured case had a halogen, a precursor or a large ligand, or was on Mo or a silicide.", "In all 26 whole reactions that were checked against tabulated enthalpies (of metal halides, carbonyls and RuO₄), all four methods put the way from the gaseous precursor to the film too far uphill, by a mean 1.6 to 1.9 eV a molecule (47% to 57% of the mean size). Their spread doesn't show this error, and how it's shared among the steps is unknown.", "A random 162 steps were searched again on PET-MAD alone, about three times as hard and from another seed. In rev-vdW-DF2 its top was over 0.1 eV lower (about 14% of a typical barrier) in 24, and that much higher in 11. Only 10 of the lower ones were converged saddles that lead to the products, and those were at most 0.5 eV lower.", "As a test of the program alone, VASP made r²SCAN+rVV10 single points on the same structures for 1099 steps of smaller fragments without spin. Its barriers differed from our DFT code's by a mean 0.004 eV (0.6% of their mean size), and by at most 0.03."], "outcome": "The top is a saddle that was converged on DFT's forces, with a negative curvature along its mode. DFT relaxations from its two sides gave the structures before and after it. Those could stop at 0.05 eV/Å, so either may be a shelf and no true minimum. The saddle's mode hardly changes the reacting Al–I distance, so it's mainly another motion, such as a turn, a slide or an approach to the slab.", "top_above_the_reactants_eV": {"rev-vdW-DF2": 0.68, "r²SCAN+rVV10": 0.87, "optB88-vdW": 0.57, "RPBE": 0.75, "range": "0.30 eV, 42% of their mean size (0.30 eV without RPBE)"}, "top_above_the_free_molecule_eV": {"rev-vdW-DF2": -3.01, "r²SCAN+rVV10": -3.41, "optB88-vdW": -2.91, "RPBE": -2.37, "range": "1.04 eV, 36% of their mean size (0.50 eV without RPBE)", "signs": "agree"}, "reaction_energy_eV": {"rev-vdW-DF2": 0.0, "r²SCAN+rVV10": 0.05, "optB88-vdW": 0.02, "RPBE": 0.27, "range": "0.27 eV, of values near zero (0.05 eV without RPBE)", "signs": "too near zero to tell"}, "rates": {"about": "By transition-state theory, at kT/h over the highest in free energy of the top and the two sides, with no tunnelling, diffusion or count of equivalent paths. Where two fragments meet, a constant is per site, and is to be multiplied by both coverages. The adsorbate's atoms vibrate harmonically on a rigid slab, with imaginary modes and those under 50 cm⁻¹ raised to that, which understates the entropy of what is loosely bound.", "°C": [200, 300, 400], "forward": {"rev-vdW-DF2_zero_point_change_to_the_top_eV": -0.01, "rev-vdW-DF2_prefactor_over_the_top_at_300_°C_per_s": "1.9e+12", "log10_rate_constant_per_s": {"rev-vdW-DF2": [5.2, 6.4, 7.3], "r²SCAN+rVV10": [3.2, 4.8, 5.9], "optB88-vdW": [6.3, 7.4, 8.1], "RPBE": [4.4, 5.8, 6.8], "range": [3.1, 2.6, 2.2], "range_without_RPBE": [3.1, 2.6, 2.2]}}, "backward": {"rev-vdW-DF2_zero_point_change_to_the_top_eV": 0.0, "rev-vdW-DF2_prefactor_over_the_top_at_300_°C_per_s": "1.4e+12", "log10_rate_constant_per_s": {"rev-vdW-DF2": [5.0, 6.2, 7.1], "r²SCAN+rVV10": [3.5, 5.0, 6.1], "optB88-vdW": [6.3, 7.3, 8.0], "RPBE": [7.1, 8.0, 8.6], "range": [3.6, 3.0, 2.5], "range_without_RPBE": [2.8, 2.3, 1.9]}}, "from_the_gas": {"about": "Of an ideal gas that is trapped at every collision, and then either leaves or takes this step, on 15 sites a nm².", "collisions_per_site_and_s_at_10_Pa": [6500.0, 5900.0, 5400.0], "log10_chance_per_collision": {"rev-vdW-DF2": [0.0, 0.0, 0.0], "r²SCAN+rVV10": [0.0, 0.0, 0.0], "optB88-vdW": [0.0, 0.0, 0.0], "RPBE": [0.0, 0.0, 0.0], "range": [0.0, 0.0, 0.0], "range_without_RPBE": [0.0, 0.0, 0.0]}}}, "in_rev-vdW-DF2": {"apart": {"AlH2I*": "Al to 2 Al and 2 Ir; H to 1 Ir (×2)", "AlH2*": "Al to 2 Al and 2 Ir; H to 1 Ir", "I*": "I to 1 Al and 2 Ir"}, "along_the_path": {"before": {"eV_against_the_top_on_the_structures_mesh": -0.1, "parting_Al1–I4_Å": 2.49, "bonded": "Al to 2 Al and 2 Ir; H to 1 Al; H to 1 Ir"}, "top": {"eV_against_the_top_on_the_structures_mesh": 0.0, "parting_Al1–I4_Å": 2.53, "bonded": "Al to 2 Al and 2 Ir; H to 1 Ir"}, "after": {"eV_against_the_top_on_the_structures_mesh": -0.64, "parting_Al1–I4_Å": 3.66, "bonded": "Al to 2 Al and 2 Ir; H to 1 Ir; I to 1 Al and 2 Ir"}}, "at_the_top": {"bonds_to_the_slab_Å": {"Al1–Ir(s)": [2.48, 2.64], "Al1–Al(s)": [2.75, 3.04], "H3–Ir(s)": [1.64]}, "own_bonds_Å": {"Al1–H2": 1.63, "Al1–I4": 2.53}, "bader_charge_e": 0.44, "bader_charges_e": {"Al1": 2.08, "H2": -0.73, "H3": -0.23, "I4": -0.69}, "work_function_eV": {"clean": 5.22, "with_it": 5.46}, "d_band_centre_of_the_bonded_atoms_when_clean_eV": -1.69, "largest_move_of_a_slab_atom_Å": 0.15, "wavenumbers_cm-1": "34i 27 74 158 219 259 324 477 557 683 1689 1944", "structure_Å": "Al1 0.00 0.00 1.90; H2 1.21 -0.97 2.40; H3 -1.31 -1.55 1.51; I4 -1.53 1.10 3.59; Al(s) -2.03 1.23 -0.01; Al(s) 1.56 -1.30 0.04; Ir(s) 0.61 1.20 -0.20; Ir(s) -1.15 -1.29 -0.10"}}, "notes": ["No barrier was sought between the gas and its adsorbed state."], "notes_on_the_results": {"doubts": ["AlH2* is 0.77 eV higher in rev-vdW-DF2 in the lowest pose found with no bond past the usual limit."]}, "run_times": ["a search for a fragment's poses with the learned potential PET-MAD (68 atoms): 106 s on 16 vCPUs (AMD EPYC).", "a search for a step's saddles with the learned potential PET-MAD, 2 runs (68 atoms): 964 to 1,547 s each on 16 vCPUs (AMD EPYC, Intel Xeon).", "rev-vdW-DF2 search for a saddle and its ends in our DFT code, with the learned potential PET-MAD choosing the steps, 4 runs (68 atoms): 273 to 2,582 s each on 16 vCPUs (AMD EPYC, Intel Xeon).", "rev-vdW-DF2 relaxation of a slab in our DFT code (64 atoms): 18 s on 16 vCPUs (AMD EPYC).", "rev-vdW-DF2 single point on a slab in our DFT code, with a search for lower electronic states, 3 runs (64 to 68 atoms): 13 to 162 s each on 16 vCPUs (AMD EPYC).", "r²SCAN+rVV10 single point on a slab in our DFT code, with a search for lower electronic states, 2 runs (64 to 68 atoms): 79 to 95 s each on 16 vCPUs (AMD EPYC).", "optB88-vdW single point on a slab in our DFT code, with a search for lower electronic states, 2 runs (64 to 68 atoms): 30 to 33 s each on 16 vCPUs (AMD EPYC).", "RPBE single point on a slab in our DFT code, with a search for lower electronic states, 2 runs (64 to 68 atoms): 19 to 25 s each on 16 vCPUs (AMD EPYC).", "searches for saddles and their ends with a learned potential, and not DFT (68 atoms): 23 s on one shared H100.", "rev-vdW-DF2 force constants of an adsorbate by finite differences in our DFT code (68 atoms): 330 s on 16 vCPUs (Intel Xeon)."]}